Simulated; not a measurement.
{"formula": "Cu", "space_group": "Fm-3m", "property": "dilute substitutional solute", "of": {"solute": "La"}, "method": {"name": "r²SCAN supercell, relaxed in a fixed cell and corrected for its strain", "program": "dft", "known_error": "In pure non-magnetic metals, plain r²SCAN missed 22 measured heats of solution by 0.13 eV on average and up to 0.5, 32 changes of volume by 0.6 Å³ and up to 3.8, with transition metals' the worst, and 18 bindings with a vacancy by 0.07 eV and up to 0.2, and all three heats at saturation were 0.3 to 0.7 eV too high."}, "notes": ["One atom of La took the place of one of Cu in a supercell of 64 atoms that repeats every 10.1 Å, and the atoms were relaxed in the fixed cell.", "No site between the atoms was calculated. Each relaxation kept its starting symmetry, so a lower form with less would have been missed. Zero-point motion and the entropy of vibrations are left out."], "caution": "Some of these results are doubtful; see the notes after them.", "structure": {"cell": {"a": 3.577}, "sites": [["Cu", "4a", 0, 0, 0]], "relaxed_in": "r²SCAN", "starting_structure": "a measured one from the Crystallography Open Database"}, "values": {"replaces": "Cu", "heat_of_solution_from_its_element_eV": 2.29, "heat_of_solution_at_saturation_eV": 3.36, "change_of_volume_Å3_per_solute_atom": 22.0, "strongest_binding_with_a_neighbouring_vacancy_eV": 1.58}, "ground_state": {"method": "r²SCAN", "program": "dft", "energy_above_hull_meV_per_atom": 0, "magnetic_order": "none"}, "notes_on_the_results": {"notes": ["Its heat of solution is 2.29 eV, counted from double hcp La (space group P6_3/mmc). At saturation the heat is 3.36 eV, with a chemical potential, counted from the element at 0 K, of −1.07 eV for La, in equilibrium with solid LaCu₁₃ from the Materials Project. The higher that is, the less dissolves.", "Relaxing moves the nearest atoms: 12 Cu by 0.16 Å outwards on average. By the cell's stress and the host's bulk modulus, each atom of La would swell the crystal by 22.0 Å³, or 192% of a mean atom's volume. For the fixed cell's strain, 0.22 eV has been taken off its energy there. For so large a misfit, larger cells changed the heats by up to 0.2 eV in our tests. No moment was put on the solute.", "Its binding energy with a vacancy of Cu at 2.53 Å is 1.58 eV, so they attract. There the La moves 1.27 Å towards the empty site, which is 50% of the way. That is counted from the solute and the vacancy in cells of their own, with every cell corrected for its strain.", "The remaining notes are on the crystal's structure and ground state.", "Only estimates put some other structures of this formula higher, so one may still be lower. They rest partly on a stored DFT result in the DFT code's r²SCAN+rVV10, shifted by a fit to the scale of the DFT code's r²SCAN, and partly on structures that a learned potential relaxed, and DFT didn't."]}, "run_times": {"this_property": ["Choice of a supercell: 6 s on 16 vCPUs (AMD EPYC).", "r²SCAN single point, 3 runs (1 atom, 24×24×24 k-mesh): 4 to 5 s each on 4 vCPUs (AMD EPYC), summing to 14 s.", "r²SCAN single point, 6 runs: from 31 s (64 atoms, 3×3×3 k-mesh, spin-polarised) to 6.8 min (63 atoms, 6×6×6 k-mesh) on 16 vCPUs (AMD EPYC), summing to 12 min.", "r²SCAN relaxation in a fixed cell, 6 runs (3×3×3 k-mesh): from 21 s (64 atoms, 4 steps) to 2.6 min (63 atoms, 10 steps) on 16 vCPUs (AMD EPYC), summing to 5.7 min.", "Together these used 4.7 vCPU-hours.", "Its runs, timed or not, include those on the perfect crystal, but not any shared ones behind its elements' energies and its competing phases."]}}